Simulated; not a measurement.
{"formula": "Ti2O3", "space_group": "Pnma", "property": "surface energy and band edges", "of": {"face": "(1 0 1)", "termination": "O, with O at 0.18 Å and Ti at 0.51 Å beneath it as cut"}, "method": {"name": "r²SCAN+U (U = 1.4 eV on Ti) on a slab", "program": "dft", "known_error": "Magnets with a gap are untested, and on ten faces of other crystals ionisation energies were on average 0.8 eV too low in r²SCAN and 0.4 eV off in HSE06, and up to 1.7 and 1.1 too low. No slab in those tests had a U."}, "notes": ["Those differ slightly, which adds to the error of any difference between the runs, and can by itself fail a check.", "The slab was started in the crystal's magnetic order, and no other was tried at the face.", "The band edges are the crystal's own, and leave out the face's states in the gap.", "The moments are sizes, for each element's outermost atoms, however deep those lie. Each is within a sphere whose radius is about 0.4 of its atom's shortest bond, so a change in that bond at the face changes the value by that alone.", "The cut breaks 24.5 Ti–O (2.08 to 2.14 Å) bonds per nm², for the two new faces together.", "With a U, the d or f electrons at a face may have several states, and no other was sought.", "The slab is bare and stoichiometric. A learned potential (PET-OMat) chose its cut and starting positions, from which r²SCAN+U relaxed it, with its middle held. A reconstruction may have been missed.", "The remaining notes are on the crystal's structure and ground state.", "A real form can lie above another if it is made at high pressure or temperature. DFT can also misrank two forms, as r²SCAN puts rutile above anatase, and hcp Co above bcc.", "r²SCAN+U can choose the wrong magnetic order, or give one to a crystal that really has none.", "A U can give moments to a compound with one d electron that really has none, as it does the metal SrVO₃, and VO₂, whose ions really pair."], "caution": "The crystal's structure or ground state is in some doubt; see the notes after the results.", "structure": {"cell": {"a": 7.846, "b": 2.881, "c": 8.173}, "sites": [["Ti", "4c", 0.0249, 0.25, 0.1842], ["Ti", "4c", 0.1926, 0.25, 0.5172], ["O", "4c", 0.1213, 0.25, 0.9472], ["O", "4c", 0.29, 0.25, 0.1893], ["O", "4c", 0.4436, 0.25, 0.8749]], "relaxed_in": "r²SCAN+U (U = 1.4 eV on Ti)", "starting_structure": "a calculated one from the Materials Project", "slab": {"atoms": 120, "thickness_A": 17.0, "surface_cell": {"a": 5.76, "b": 11.33, "gamma": 89.9}}}, "values": {"surface_energy_J_per_m2": 1.44, "ionisation_energy_eV": 4.42, "electron_affinity_eV": 3.54, "gap_at_face_eV": 0.75, "empty_surface_states_below_conduction_bottom_eV": 0.12, "tensile_surface_stress_averaged_over_directions_N_per_m": 1.7, "outer_atoms_move_out_from_slab_middle_A": {"O": -0.02}, "moment_within_spheres_of_topmost_atoms_μB": {"Ti": 0.66}, "their_moment_within_spheres_in_the_crystal_μB": {"Ti": 0.52}}, "ground_state": {"method": "r²SCAN+U", "program": "dft", "energy_above_hull_meV_per_atom": 63, "magnetic_order": "antiferromagnetic"}, "notes_on_the_results": {"notes": ["A calculation of the band edges in HSE06 failed.", "Another cut of this face gives 1.46 J/m².", "The remaining notes are on the crystal's structure and ground state.", "The crystal lies 63 meV per atom above another structure of this formula, one from OQMD in space group Immm.", "Another structure of this formula, one from the Materials Project in space group C2/c, lies 52 meV per atom below the crystal.", "In its magnetic order, a distortion shifts atoms by up to 0.01 Å, which is averaged out in the structure that is given."]}, "run_times": {"this_property": ["The learned potential PET-OMat, first guess at the structure, which DFT may not use (40 atoms): 8 s on 4 vCPUs (AMD EPYC).", "The learned potential PET-OMat, screening and relaxations of candidate slabs, 4 runs: from 70 s (at most 96 atoms, 1 face) to 11 min (at most 200 atoms, 9 faces) on 16 vCPUs (AMD EPYC), summing to 16 min.", "r²SCAN+U relaxation in a fixed cell, with its SCF unconverged (80 atoms, 8 k-points, spin-polarised, cell with vacuum): 12 min on 16 vCPUs (AMD EPYC).", "r²SCAN+U relaxation in a fixed cell (80 atoms, 8 k-points, spin-polarised, cell with vacuum, 12 steps): 92 min on 32 vCPUs (AMD EPYC).", "r²SCAN+U single point, 15 runs (spin-polarised): from 28 s (40 atoms, 90 k-points) to 5.2 min (120 atoms, 20 k-points, cell with vacuum) on 16 vCPUs, summing to 28 min.", "r²SCAN+U relaxation in a fixed cell, 7 runs (spin-polarised, cell with vacuum): from 1.9 min (80 atoms, 8 k-points, 9 steps) to 6.8 min (120 atoms, 12 k-points, 8 steps) on 16 vCPUs, summing to 30 min.", "r²SCAN+U single point with band energies, 6 runs (spin-polarised): from 16 s (40 atoms, 24 k-points, bands at 1 k-point) to 11 min (120 atoms, 20 k-points, bands at 22 k-points, cell with vacuum) on 16 vCPUs, summing to 30 min.", "HSE06 single point with band energies (40 atoms, 24 k-points, bands at 1 k-point, spin-polarised): 2.0 min on 16 vCPUs (AMD EPYC).", "HSE06 single point (80 atoms, 6 k-points, spin-polarised, cell with vacuum): 4.2 h on 32 vCPUs (AMD EPYC).", "HSE06 single point, with its SCF unconverged, 2 runs (80 atoms, 6 k-points, spin-polarised, cell with vacuum): 6.8 to 14 min each on 32 vCPUs (AMD EPYC).", "HSE06 single point, with its SCF unconverged (80 atoms, 6 k-points, spin-polarised, cell with vacuum): 16 min on 16 vCPUs (AMD EPYC).", "HSE06 single point, unfinished, 2 runs (80 atoms, spin-polarised, cell with vacuum): 5.0 h (9 k-points) and 10 h (6 k-points) on 16 vCPUs (AMD EPYC).", "Together these used 470 vCPU-hours.", "These runs were for 4 cuts of its faces together."]}}